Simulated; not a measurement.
{"formula": "SrO", "space_group": "Fm-3m", "property": "the electronic and static permittivities, Born charges and optical vibrations at Γ", "method": {"name": "the dielectric response, starting from the crystal as relaxed in PBEsol", "program": "our DFT code", "run_in": "PBEsol", "as_run": ["Our DFT code calculated the response to a field and the vibrations at Γ by perturbation theory in PBEsol, for the relaxed crystal."], "by_quantity": ["birefringence: PBEsol, of the electrons alone, at long wavelengths; in size", "refractive index: PBEsol, of the electrons alone, at long wavelengths"], "in_general": "Perturbation theory gives the electronic permittivity and, except in most magnets, the Born charges. Where it can't take the ground state's functional, another stands in. Harmonic vibrations give the ions' part. Against measurements, r²SCAN's electronic permittivity was typically 5% off (HSE06's 2%), at worst 31% high or 66% low, and the top frequency 3%. Across 120 crystals, r²SCAN's static permittivity was typically 4% off below 20, and 21% above. Our DFT code gives the electrons' response and force constants. A repeat uses VASP. Our own scripts take slopes where runs give only forces or Berry phases, impose symmetry and sum rules, find the modes, and apply Gonze and Lee's formulas."}, "notes": ["Our DFT code calculated the response to a field and the vibrations at Γ by perturbation theory in PBEsol, for the relaxed crystal."], "structure": {"cell": {"a": 5.122}, "sites": [["Sr", "4a", 0, 0, 0], ["O", "4b", 0.5, 0.5, 0.5]], "relaxed_in": "PBEsol", "starting_structure": "a measured one from the Crystallography Open Database"}, "values": {"electronic_permittivity": 3.87, "static_permittivity": 19.7, "refractive_index": 1.967, "birefringence": 0, "lowest_optical_vibration_at_Γ_in_cm⁻¹": 203, "highest_vibration_at_Γ_without_the_longitudinal_shift_in_cm⁻¹": 203, "highest_vibration_at_Γ_with_the_longitudinal_shift_in_cm⁻¹": 459}, "notes_on_the_results": {"notes": ["Electronic permittivity ε∞, with the ions held: 3.87. Well below the gap and above the vibrations, the mean gives a refractive index of 1.967.", "Born charges in e, as means over directions: Sr +2.46, O −2.46.", "Static permittivity, with the ions free and the cell held: 19.7. The ions' part comes from the vibration at 203 cm⁻¹, whose kinetic energy is 85% O and 15% Sr.", "Optical vibrations at Γ, without the longitudinal shift, in cm⁻¹: 203* (×3). Those marked * are infrared-active. With the field that a long polar wave brings, the highest frequency in any direction is 459 cm⁻¹."]}, "run_times": {"this_calculation": ["Our DFT code, PBEsol DFPT Γ-point phonons, permittivity and Born charges with their ground state (2 atoms, 7×7×7 k-mesh, 8×8×8 k-mesh for the field's response in a reduced basis): 7 s on 4 vCPUs (Intel Xeon)."]}}